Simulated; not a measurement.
{"formula": "Co4Ni3Pd", "space_group": "C2/m", "property": "magnetic ground state among collinear orders", "method": {"name": "r²SCAN", "program": "dft", "known_error": "On metals of V to Ni other than oxides and halides in our tests, it told rightly whether a magnet has a net moment or is an antiferromagnet in 82 of 96, made strong magnets' net moments 14% too large on average, and gave moments to 13 of 22 that have no magnetic order. Its competing phases and elements may have used any of our builds. Put on one zero, their energies agreed within 0.13 meV per atom in nine of ten, but about one magnetic run in fifty ended in another state."}, "notes": ["The moments are spins alone, and a site's is that within a sphere whose radius is about 0.4 of its atom's shortest bond.", "A label such as Co1 counts that element's sites, in the structure's order.", "Moments that are too large can reverse the polarisation's sign, as they do in iron.", "r²SCAN puts the magnetic metals Cr, Fe and Co too low in energy beside many of their compounds, so one that has been made can seem unstable, most of all where that element is among its competing phases.", "In our tests r²SCAN made most magnetic metals' net moments too large, a few by over half. A weak moment can be several times too large, and even a large one may not be real."], "caution": "Some of these results are doubtful; see the notes after them.", "values": {"magnetic_order": "ferromagnetic", "kind_of_order_is_decided_in_this_method": true, "net_moment_μB_per_formula_unit": 10.06, "magnetisation_T": 1.3, "site_moments_μB": {"Co1": 2.04, "Co2": 2.0, "Ni1": 0.8, "Ni2": 0.79, "Pd": 0.31}, "spin_polarisation_at_fermi_level_percent": -71, "list_of_orders": [{"order": "parallel spins", "energy_meV_per_magnetic_atom": 0}, {"order": "spins opposed in none of the Co1–Co2 pairs at 2.40 Å, none at 2.43 Å, none of the Co2–Ni2 pairs at 2.47 Å and half of the Ni1–Ni2 pairs at 2.52 Å", "energy_meV_per_magnetic_atom": 26}, {"order": "spins opposed in none of the Co1–Co2 pairs at 2.40 Å, none at 2.43 Å, 2/3 of the Co2–Ni2 pairs at 2.47 Å and none of the Ni1–Ni2 pairs at 2.52 Å (0.2 to 0.8 μB on Ni)", "energy_meV_per_magnetic_atom": 105}, {"order": "spins opposed in all of the Co1–Co2 pairs at 2.40 Å, none at 2.43 Å, none of the Co2–Ni2 pairs at 2.47 Å and none of the Ni1–Ni2 pairs at 2.52 Å", "energy_meV_per_magnetic_atom": 130}]}, "structure": {"cell": {"a": 16.417, "b": 2.522, "c": 4.374, "beta": 95.23}, "sites": [["Co", "4i", 0.1327, 0, 0.3772], ["Co", "4i", 0.2485, 0, 0.7531], ["Ni", "2a", 0, 0, 0], ["Ni", "4i", 0.3733, 0, 0.1157], ["Pd", "2d", 0, 0.5, 0.5]], "relaxed_in": "r²SCAN", "starting_structure": "a calculated one from the Alexandria database"}, "ground_state": {"method": "r²SCAN", "program": "dft", "energy_above_hull_meV_per_atom": 68}, "notes_on_the_results": {"notes": ["By their coarse meshes of k-points, the list's energies can be several meV off.", "The polarisation is averaged over about 0.1 eV, and is negative since it favours the minority spin.", "This is the lowest state found from 39 collinear starts. The list's distances and energies, per Co or Ni atom, are from rougher runs with fewer k-points, on the structure relaxed from parallel spins. With the two compared states relaxed and with the full k-points, the best other state lies 27 meV per Co or Ni atom higher. The list leaves out further states, from +155 up."]}}